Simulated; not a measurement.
{"material": "amorphous Hf₀.₉Ca₀.₁O₁.₉ on InAlAs₂", "family": "amorphous insulators on silicon, germanium and other cubic channels", "design": {"channel": "InAlAs2", "host": "Hf", "guest": "Ca", "share": 0.1, "nitrogen": 0}, "what": "one periodic stack of amorphous Hf₀.₉Ca₀.₁O₁.₉ and InAlAs₂(001), with two interfaces", "formula": "Al24Ca5Hf43In24As40O103", "method": "A stack is periodic, with two abrupt interfaces on InAlAs₂(001), and has no native oxide, interlayer, hydrogen or fixed charge. Both of the channel's faces end in Al and In. The insulator has just enough extra anions to take the electrons of the faces' cut bonds. The channel is an unstrained, ordered cell of eight atoms, and not a random alloy. The insulator was melted and quenched between the faces by the learned potential PET-MAD, with every mass set to 25 u, under restraints that keep the channel whole, its back bonds free of anions, the anions apart and the film unpolarised. Then r²SCAN relaxed it for up to about eight steps at one k-point, with the channel's inner planes held, and lined up the two sides by the potentials at their atoms. The insulator's edges are medians over 6 cells of the glass alone, which PET-MAD quenched and r²SCAN relaxed. They are from PBE0 with 1/ε∞ of exact exchange, in one snapshot of PET-MAD's zero-point and 300 K vibrations. The channel's edges are HSE06's at r²SCAN's lattice, with the valence edge raised as spin–orbit coupling raises r²SCAN's. The code is our DFT code, but for the channel's lattice and spin–orbit shift and the glass's ε∞, which are VASP's.", "check_against_measurements": {"summary": "This method failed its check, against internal photoemission from one group on 12 channels and photoemission from seven groups on silicon. Between channels, a change in the insulator's conduction edge over the channel's valence edge was 0.68 eV off (root mean square), where 0.5 was allowed and predicting no change gives 0.70. A change of insulator was 0.69 eV off for electrons, against 0.64, and 0.87 for holes, against 0.92. Without silica, both were about twice as far off as predicting no change. Against internal photoemission, the conduction edges of insulators other than silica lay 0.5 eV too low on silicon, on average, and 0.5 eV too high on germanium. Barriers for holes were 0.7 eV too high on average, and Al₂O₃'s and HfO₂'s on silicon 0.9 to 2.3 eV too high. Nine of the alloy channels weren't compared, SiGe among them. The channel's gap, which the barrier for electrons subtracts, is unchecked, as are the density, the permittivity and the bonds.", "properties": {}}, "caveats": ["The potential feels no long-range field, and it sets where the ions near the interface end up, and so the interface's dipole. Melting eight pairs again in r²SCAN moved their mean barriers by up to 0.7 eV, and the standard errors leave that out.", "A stack has a gap if r²SCAN gives it over 0.3 eV at its one k-point. The others are averaged in, and the mean is unsound if they are the majority.", "By our own rule, a cell is partly crystallised if its cations' strongest Bragg peak is over half a perfect crystal's. Glassy ones have 0.15 to 0.4 of it, and some lie between.", "The hybrid's gaps of these glasses can miss those of real films by about 2 eV either way. Silica's is 9.9 eV against a measured 8.9 (Afanas'ev and Stesmans, 2000)."], "this_stack": {"electron_barrier_ev": 1.987, "hole_barrier_ev": 2.888, "r2scan_gap_at_one_k_point_ev": 1.926}, "mean_of_all_stacks": {"electron_barrier_ev": 2.004, "hole_barrier_ev": 2.871, "percent_with_a_gap": 100.0}, "partly_crystallised": false, "strongest_bragg_peak_of_the_cations": 0.223, "mean_atom_of_the_channel_faces": {"bonds_to_insulator_anions": 2.125, "bonds_to_insulator_cations": 0.125, "bonds_along_the_face": 0.0, "share_with_under_four_bonds": 0.0}, "largest_force_left_ev_angstrom": 0.045, "quench_ps": 13.8, "structure_from_learned_potential": {"lattice_angstrom": [[11.771, 0.0, 0.0], [0.0, 11.771, 0.0], [0.0, 0.0, 31.202]], "sites_fractional": [["Al", 0.0193, 0.9962, 0.4597], ["In", 0.2794, 0.2794, 0.4759], ["Al", 0.0159, 0.5368, 0.4743], ["In", 0.2408, 0.7137, 0.457], ["Al", 0.5547, 0.0083, 0.4796], ["In", 0.7317, 0.2346, 0.4695], ["Al", 0.4859, 0.4803, 0.4801], ["In", 0.7899, 0.803, 0.4767], ["As", 0.1185, 0.3848, 0.4281], ["As", 0.4034, 0.1274, 0.4317], ["As", 0.1241, 0.865, 0.4148], ["As", 0.4026, 0.6068, 0.4221], ["As", 0.6095, 0.3753, 0.4271], ["As", 0.8982, 0.1398, 0.4235], ["As", 0.6232, 0.8736, 0.4256], ["As", 0.8818, 0.6384, 0.4276], ["Al", 0.01, 0.2609, 0.377], ["In", 0.2635, 0.0108, 0.3792], ["Al", 0.9966, 0.7471, 0.3749], ["In", 0.2499, 0.498, 0.3762], ["Al", 0.5, 0.2481, 0.3783], ["In", 0.7564, 0.0064, 0.3781], ["Al", 0.5048, 0.7502, 0.3778], ["In", 0.7502, 0.5036, 0.3802], ["As", 0.1142, 0.125, 0.3301], ["As", 0.3858, 0.375, 0.3301], ["As", 0.1142, 0.625, 0.3301], ["As", 0.3858, 0.875, 0.3301], ["As", 0.6142, 0.125, 0.3301], ["As", 0.8858, 0.375, 0.3301], ["As", 0.6142, 0.625, 0.3301], ["As", 0.8858, 0.875, 0.3301], ["Al", 0.0, 0.0, 0.2829], ["In", 0.25, 0.25, 0.2829], ["Al", 0.0, 0.5, 0.2829], ["In", 0.25, 0.75, 0.2829], ["Al", 0.5, 0.0, 0.2829], ["In", 0.75, 0.25, 0.2829], ["Al", 0.5, 0.5, 0.2829], ["In", 0.75, 0.75, 0.2829], ["As", 0.1142, 0.375, 0.2358], ["As", 0.3858, 0.125, 0.2358], ["As", 0.1142, 0.875, 0.2358], ["As", 0.3858, 0.625, 0.2358], ["As", 0.6142, 0.375, 0.2358], ["As", 0.8858, 0.125, 0.2358], ["As", 0.6142, 0.875, 0.2358], ["As", 0.8858, 0.625, 0.2358], ["Al", 0.0, 0.25, 0.1886], ["In", 0.25, 0.0, 0.1886], ["Al", 0.0, 0.75, 0.1886], ["In", 0.25, 0.5, 0.1886], ["Al", 0.5, 0.25, 0.1886], ["In", 0.75, 0.0, 0.1886], ["Al", 0.5, 0.75, 0.1886], ["In", 0.75, 0.5, 0.1886], ["As", 0.1142, 0.125, 0.1415], ["As", 0.3858, 0.375, 0.1415], ["As", 0.1142, 0.625, 0.1415], ["As", 0.3858, 0.875, 0.1415], ["As", 0.6142, 0.125, 0.1415], ["As", 0.8858, 0.375, 0.1415], ["As", 0.6142, 0.625, 0.1415], ["As", 0.8858, 0.875, 0.1415], ["Al", 0.9997, 0.9973, 0.0941], ["In", 0.2537, 0.2449, 0.0953], ["Al", 0.9917, 0.5121, 0.0938], ["In", 0.2444, 0.7545, 0.0896], ["Al", 0.499, 0.998, 0.0935], ["In", 0.7445, 0.2546, 0.0961], ["Al", 0.4992, 0.5093, 0.0935], ["In", 0.7484, 0.7425, 0.0894], ["As", 0.1165, 0.3802, 0.0536], ["As", 0.3927, 0.1288, 0.045], ["As", 0.1082, 0.8859, 0.0403], ["As", 0.3899, 0.6345, 0.0411], ["As", 0.6243, 0.3924, 0.0502], ["As", 0.8729, 0.1177, 0.0518], ["As", 0.5858, 0.8639, 0.0416], ["As", 0.8973, 0.6361, 0.0402], ["Al", 0.9887, 0.2575, 0.0142], ["In", 0.2601, 0.006, 0.9955], ["Al", 0.0055, 0.798, 0.9754], ["In", 0.2754, 0.4715, 0.0073], ["Al", 0.5135, 0.2685, 0.0051], ["In", 0.7473, 0.9751, 0.0072], ["Al", 0.4371, 0.7852, 0.9823], ["In", 0.7776, 0.4851, 0.9981], ["O", 0.3255, 0.181, 0.5361], ["O", 0.7023, 0.9864, 0.9369], ["O", 0.19, 0.2068, 0.7366], ["Hf", 0.6041, 0.609, 0.7304], ["Hf", 0.5332, 0.7723, 0.648], ["O", 0.1897, 0.5525, 0.7622], ["Hf", 0.1374, 0.5835, 0.9074], ["O", 0.9639, 0.806, 0.7985], ["O", 0.837, 0.2622, 0.646], ["O", 0.0646, 0.6034, 0.8466], ["Hf", 0.022, 0.9598, 0.8117], ["Hf", 0.427, 0.6811, 0.8757], ["Hf", 0.4983, 0.8856, 0.7931], ["O", 0.2863, 0.0271, 0.6794], ["O", 0.6783, 0.7013, 0.6823], ["O", 0.9675, 0.3239, 0.7276], ["Hf", 0.9445, 0.4637, 0.8422], ["O", 0.5976, 0.0525, 0.6663], ["O", 0.5007, 0.2766, 0.7808], ["O", 0.0486, 0.8934, 0.9291], ["O", 0.281, 0.2488, 0.9116], ["O", 0.7406, 0.6404, 0.5955], ["O", 0.6384, 0.9121, 0.8261], ["O", 0.9813, 0.1279, 0.5492], ["Hf", 0.3916, 0.3874, 0.9177], ["O", 0.2667, 0.9463, 0.5584], ["O", 0.9072, 0.9415, 0.585], ["O", 0.257, 0.7106, 0.8935], ["O", 0.2424, 0.62, 0.6616], ["O", 0.3539, 0.9886, 0.7603], ["O", 0.8349, 0.1468, 0.916], ["O", 0.8746, 0.874, 0.9746], ["O", 0.7409, 0.8727, 0.5363], ["O", 0.0585, 0.4206, 0.8983], ["O", 0.5718, 0.0094, 0.7529], ["O", 0.6693, 0.4416, 0.7279], ["Hf", 0.7154, 0.2805, 0.595], ["O", 0.7033, 0.1585, 0.8454], ["Ca", 0.9591, 0.0964, 0.6249], ["O", 0.3055, 0.8448, 0.969], ["O", 0.0805, 0.3608, 0.813], ["O", 0.4697, 0.4619, 0.5976], ["O", 0.0321, 0.2018, 0.8754], ["O", 0.2042, 0.7767, 0.7641], ["O", 0.1516, 0.7855, 0.6012], ["O", 0.8835, 0.0841, 0.6959], ["O", 0.8949, 0.3489, 0.9841], ["Hf", 0.3802, 0.1232, 0.8827], ["Hf", 0.4001, 0.2944, 0.5749], ["O", 0.1427, 0.0629, 0.6076], ["Hf", 0.0933, 0.6984, 0.6515], ["O", 0.0025, 0.5568, 0.6268], ["O", 0.9608, 0.525, 0.7776], ["O", 0.411, 0.3582, 0.9817], ["O", 0.0519, 0.1963, 0.9694], ["Hf", 0.3403, 0.1809, 0.7761], ["Ca", 0.7765, 0.7462, 0.8208], ["O", 0.9701, 0.3643, 0.5929], ["Hf", 0.8507, 0.6573, 0.6917], ["O", 0.4472, 0.8447, 0.699], ["O", 0.4973, 0.9489, 0.5257], ["O", 0.155, 0.851, 0.6764], ["Hf", 0.7288, 0.1553, 0.6816], ["Hf", 0.8034, 0.808, 0.5938], ["O", 0.1341, 0.2682, 0.5212], ["O", 0.5402, 0.7349, 0.7674], ["Hf", 0.2048, 0.8774, 0.9047], ["Hf", 0.0143, 0.1534, 0.7278], ["O", 0.8443, 0.339, 0.8018], ["O", 0.393, 0.6104, 0.8198], ["O", 0.9091, 0.0109, 0.8546], ["Hf", 0.8267, 0.0352, 0.5397], ["O", 0.4808, 0.6092, 0.6755], ["Hf", 0.1473, 0.3931, 0.7536], ["Hf", 0.354, 0.501, 0.6456], ["O", 0.9078, 0.7619, 0.6459], ["O", 0.1471, 0.4098, 0.6877], ["O", 0.3081, 0.7495, 0.5155], ["O", 0.1544, 0.925, 0.8472], ["O", 0.5077, 0.7776, 0.9332], ["Ca", 0.5571, 0.0434, 0.5938], ["O", 0.496, 0.7026, 0.5875], ["O", 0.3966, 0.3887, 0.5088], ["Hf", 0.9543, 0.2808, 0.9281], ["Hf", 0.4007, 0.8355, 0.553], ["O", 0.6779, 0.2124, 0.7383], ["O", 0.7357, 0.4424, 0.577], ["O", 0.302, 0.3502, 0.778], ["Hf", 0.6062, 0.1415, 0.7935], ["Hf", 0.1742, 0.1008, 0.5449], ["O", 0.4805, 0.5327, 0.9041], ["O", 0.9184, 0.7001, 0.5545], ["Hf", 0.2694, 0.2381, 0.667], ["O", 0.6553, 0.862, 0.62], ["O", 0.0843, 0.9974, 0.7501], ["Hf", 0.1731, 0.2963, 0.8624], ["O", 0.4161, 0.1842, 0.7141], ["Hf", 0.87, 0.9571, 0.9152], ["O", 0.1065, 0.6414, 0.4908], ["Hf", 0.5366, 0.3335, 0.7159], ["Hf", 0.5955, 0.561, 0.5738], ["Hf", 0.6623, 0.534, 0.8811], ["O", 0.4121, 0.8931, 0.6179], ["O", 0.8048, 0.25, 0.5316], ["O", 0.3771, 0.1763, 0.6229], ["O", 0.0774, 0.2142, 0.6648], ["O", 0.5262, 0.0307, 0.8987], ["Hf", 0.6089, 0.872, 0.8908], ["O", 0.4735, 0.4959, 0.7494], ["O", 0.6084, 0.6954, 0.8658], ["Hf", 0.6462, 0.1483, 0.9152], ["O", 0.7474, 0.1055, 0.5941], ["Ca", 0.0811, 0.7979, 0.5353], ["O", 0.1341, 0.0286, 0.4912], ["O", 0.8553, 0.3452, 0.8794], ["O", 0.871, 0.4887, 0.6865], ["O", 0.2568, 0.4939, 0.9405], ["Ca", 0.3423, 0.6508, 0.7422], ["O", 0.6793, 0.0782, 0.4963], ["O", 0.9534, 0.129, 0.7888], ["O", 0.2567, 0.1648, 0.8339], ["O", 0.9166, 0.9315, 0.4918], ["O", 0.9442, 0.4711, 0.5179], ["O", 0.5854, 0.4386, 0.8367], ["O", 0.2726, 0.3644, 0.6154], ["O", 0.6218, 0.2867, 0.6592], ["O", 0.7128, 0.4969, 0.9381], ["Hf", 0.2361, 0.9313, 0.6243], ["O", 0.7727, 0.6233, 0.7513], ["O", 0.384, 0.3756, 0.6859], ["O", 0.4565, 0.0944, 0.8205], ["O", 0.283, 0.0216, 0.9204], ["Hf", 0.4597, 0.0158, 0.7], ["O", 0.0551, 0.6727, 0.9491], ["O", 0.311, 0.413, 0.8587], ["Hf", 0.8751, 0.1949, 0.8423], ["Hf", 0.4329, 0.4466, 0.8108], ["O", 0.0101, 0.6825, 0.7156], ["O", 0.5751, 0.5586, 0.513], ["Hf", 0.2175, 0.917, 0.7299], ["O", 0.5624, 0.2432, 0.5718], ["O", 0.4359, 0.8455, 0.8522], ["Hf", 0.0689, 0.6673, 0.7799], ["Hf", 0.9746, 0.2998, 0.5361], ["O", 0.7818, 0.8366, 0.8875], ["O", 0.4987, 0.2501, 0.8975], ["Hf", 0.9954, 0.3779, 0.6596], ["Hf", 0.8339, 0.4342, 0.7498], ["O", 0.6105, 0.197, 0.9729], ["Hf", 0.8895, 0.5467, 0.577], ["O", 0.8106, 0.5684, 0.8494]]}, "structure_after_r2scan": {"lattice_angstrom": [[11.771, 0.0, 0.0], [0.0, 11.771, 0.0], [0.0, 0.0, 31.202]], "sites_fractional": [["Al", 0.0152, 0.9854, 0.4613], ["In", 0.2745, 0.2748, 0.4782], ["Al", 0.0118, 0.5312, 0.4741], ["In", 0.2379, 0.7112, 0.459], ["Al", 0.5473, 0.0021, 0.4799], ["In", 0.7284, 0.2242, 0.4693], ["Al", 0.4832, 0.4741, 0.4809], ["In", 0.7798, 0.7952, 0.4758], ["As", 0.1184, 0.3816, 0.4286], ["As", 0.3976, 0.1241, 0.433], ["As", 0.1231, 0.8611, 0.4151], ["As", 0.4014, 0.6067, 0.4239], ["As", 0.6074, 0.3689, 0.4279], ["As", 0.9007, 0.1367, 0.4249], ["As", 0.6186, 0.8716, 0.4249], ["As", 0.8776, 0.6345, 0.4277], ["Al", 0.0094, 0.2602, 0.3773], ["In", 0.2609, 0.0082, 0.3791], ["Al", 0.9941, 0.7444, 0.3751], ["In", 0.2495, 0.4978, 0.3769], ["Al", 0.4965, 0.2446, 0.3787], ["In", 0.7552, 0.0044, 0.3786], ["Al", 0.502, 0.748, 0.3777], ["In", 0.747, 0.4997, 0.3803], ["As", 0.1142, 0.125, 0.3301], ["As", 0.3858, 0.375, 0.3301], ["As", 0.1142, 0.625, 0.3301], ["As", 0.3858, 0.875, 0.3301], ["As", 0.6142, 0.125, 0.3301], ["As", 0.8858, 0.375, 0.3301], ["As", 0.6142, 0.625, 0.3301], ["As", 0.8858, 0.875, 0.3301], ["Al", 0.0, 0.0, 0.2829], ["In", 0.25, 0.25, 0.2829], ["Al", 0.0, 0.5, 0.2829], ["In", 0.25, 0.75, 0.2829], ["Al", 0.5, 0.0, 0.2829], ["In", 0.75, 0.25, 0.2829], ["Al", 0.5, 0.5, 0.2829], ["In", 0.75, 0.75, 0.2829], ["As", 0.1142, 0.375, 0.2358], ["As", 0.3858, 0.125, 0.2358], ["As", 0.1142, 0.875, 0.2358], ["As", 0.3858, 0.625, 0.2358], ["As", 0.6142, 0.375, 0.2358], ["As", 0.8858, 0.125, 0.2358], ["As", 0.6142, 0.875, 0.2358], ["As", 0.8858, 0.625, 0.2358], ["Al", 0.0, 0.25, 0.1886], ["In", 0.25, 0.0, 0.1886], ["Al", 0.0, 0.75, 0.1886], ["In", 0.25, 0.5, 0.1886], ["Al", 0.5, 0.25, 0.1886], ["In", 0.75, 0.0, 0.1886], ["Al", 0.5, 0.75, 0.1886], ["In", 0.75, 0.5, 0.1886], ["As", 0.1142, 0.125, 0.1415], ["As", 0.3858, 0.375, 0.1415], ["As", 0.1142, 0.625, 0.1415], ["As", 0.3858, 0.875, 0.1415], ["As", 0.6142, 0.125, 0.1415], ["As", 0.8858, 0.375, 0.1415], ["As", 0.6142, 0.625, 0.1415], ["As", 0.8858, 0.875, 0.1415], ["Al", 0.9992, 0.9977, 0.0941], ["In", 0.254, 0.2447, 0.0956], ["Al", 0.9926, 0.5111, 0.0937], ["In", 0.244, 0.7551, 0.0902], ["Al", 0.4987, 0.9982, 0.0933], ["In", 0.745, 0.2541, 0.0964], ["Al", 0.4987, 0.5088, 0.0937], ["In", 0.7501, 0.7418, 0.09], ["As", 0.1166, 0.3789, 0.0538], ["As", 0.3915, 0.1285, 0.0449], ["As", 0.1075, 0.8848, 0.0408], ["As", 0.3892, 0.6347, 0.0418], ["As", 0.6236, 0.3917, 0.0508], ["As", 0.8714, 0.1165, 0.0516], ["As", 0.5846, 0.86, 0.0426], ["As", 0.8974, 0.636, 0.0399], ["Al", 0.9879, 0.2566, 0.015], ["In", 0.2567, 0.006, 0.9958], ["Al", 0.0015, 0.7966, 0.977], ["In", 0.2738, 0.4718, 0.0076], ["Al", 0.5122, 0.2684, 0.0059], ["In", 0.7438, 0.9744, 0.0078], ["Al", 0.4361, 0.7851, 0.9836], ["In", 0.7743, 0.4845, 0.9985], ["O", 0.3165, 0.1778, 0.5382], ["O", 0.699, 0.9852, 0.9381], ["O", 0.1818, 0.2052, 0.7382], ["Hf", 0.6005, 0.6074, 0.7327], ["Hf", 0.5307, 0.7687, 0.6499], ["O", 0.1855, 0.5497, 0.7635], ["Hf", 0.1332, 0.5825, 0.9084], ["O", 0.9584, 0.803, 0.7997], ["O", 0.8281, 0.259, 0.6469], ["O", 0.0598, 0.6013, 0.8475], ["Hf", 0.0163, 0.9565, 0.8126], ["Hf", 0.4225, 0.6808, 0.8765], ["Hf", 0.4934, 0.8844, 0.7945], ["O", 0.2806, 0.0181, 0.6816], ["O", 0.676, 0.7006, 0.685], ["O", 0.9585, 0.318, 0.7282], ["Hf", 0.9403, 0.4616, 0.8431], ["O", 0.5906, 0.0497, 0.6673], ["O", 0.4932, 0.2756, 0.7819], ["O", 0.0445, 0.8922, 0.9311], ["O", 0.2789, 0.2477, 0.9136], ["O", 0.739, 0.6307, 0.5974], ["O", 0.6334, 0.9121, 0.8274], ["O", 0.9725, 0.12, 0.5499], ["Hf", 0.39, 0.3867, 0.9185], ["O", 0.2729, 0.9487, 0.5624], ["O", 0.9026, 0.9321, 0.5849], ["O", 0.2534, 0.709, 0.8954], ["O", 0.2398, 0.615, 0.6637], ["O", 0.3478, 0.9868, 0.7622], ["O", 0.8317, 0.1449, 0.9177], ["O", 0.8709, 0.8725, 0.9764], ["O", 0.736, 0.8608, 0.537], ["O", 0.0536, 0.4193, 0.9002], ["O", 0.5647, 0.011, 0.7547], ["O", 0.6634, 0.4394, 0.729], ["Hf", 0.7101, 0.2719, 0.5945], ["O", 0.6997, 0.1569, 0.8469], ["Ca", 0.9486, 0.088, 0.6257], ["O", 0.3045, 0.8441, 0.9705], ["O", 0.0752, 0.3552, 0.8156], ["O", 0.4714, 0.4536, 0.5986], ["O", 0.028, 0.198, 0.8775], ["O", 0.2003, 0.773, 0.7662], ["O", 0.1496, 0.7796, 0.6027], ["O", 0.876, 0.0807, 0.6971], ["O", 0.8926, 0.3485, 0.9859], ["Hf", 0.3775, 0.122, 0.8839], ["Hf", 0.3936, 0.288, 0.5773], ["O", 0.1298, 0.0488, 0.6086], ["Hf", 0.0897, 0.6922, 0.6523], ["O", 0.0008, 0.5466, 0.6272], ["O", 0.9624, 0.5165, 0.7777], ["O", 0.4104, 0.3595, 0.9827], ["O", 0.0507, 0.1965, 0.9701], ["Hf", 0.3326, 0.1808, 0.7773], ["Ca", 0.7707, 0.7456, 0.8219], ["O", 0.9639, 0.3552, 0.5928], ["Hf", 0.8465, 0.6538, 0.6933], ["O", 0.4458, 0.8429, 0.7016], ["O", 0.4939, 0.9364, 0.5256], ["O", 0.1534, 0.841, 0.6786], ["Hf", 0.7208, 0.1535, 0.6834], ["Hf", 0.8011, 0.7974, 0.5939], ["O", 0.1239, 0.2527, 0.519], ["O", 0.5405, 0.7333, 0.7702], ["Hf", 0.1998, 0.875, 0.9061], ["Hf", 0.0076, 0.1488, 0.7287], ["O", 0.8403, 0.3363, 0.8028], ["O", 0.3863, 0.6099, 0.8214], ["O", 0.9051, 0.0083, 0.8559], ["Hf", 0.8218, 0.0244, 0.5395], ["O", 0.4795, 0.6077, 0.6772], ["Hf", 0.1356, 0.3925, 0.7559], ["Hf", 0.3542, 0.5008, 0.6451], ["O", 0.9069, 0.7531, 0.6464], ["O", 0.1404, 0.4015, 0.6892], ["O", 0.2914, 0.7486, 0.5198], ["O", 0.1477, 0.9206, 0.8485], ["O", 0.5062, 0.7774, 0.9346], ["Ca", 0.5599, 0.0294, 0.5941], ["O", 0.4917, 0.6944, 0.5898], ["O", 0.3927, 0.3843, 0.5102], ["Hf", 0.9496, 0.2797, 0.9296], ["Hf", 0.396, 0.8285, 0.5551], ["O", 0.6731, 0.2107, 0.7404], ["O", 0.7299, 0.4339, 0.5767], ["O", 0.2934, 0.3499, 0.7788], ["Hf", 0.6002, 0.1418, 0.7954], ["Hf", 0.1666, 0.0898, 0.5471], ["O", 0.4764, 0.5341, 0.9058], ["O", 0.9167, 0.6898, 0.5555], ["Hf", 0.2576, 0.2458, 0.6698], ["O", 0.6541, 0.8549, 0.6207], ["O", 0.0786, 0.9931, 0.7509], ["Hf", 0.1683, 0.2931, 0.8654], ["O", 0.407, 0.1838, 0.7151], ["Hf", 0.8673, 0.9555, 0.9167], ["O", 0.1026, 0.6352, 0.4907], ["Hf", 0.5301, 0.3324, 0.7171], ["Hf", 0.5932, 0.5543, 0.5743], ["Hf", 0.657, 0.5331, 0.8816], ["O", 0.4101, 0.8851, 0.6201], ["O", 0.7969, 0.2444, 0.5321], ["O", 0.3595, 0.1765, 0.6258], ["O", 0.0706, 0.2087, 0.665], ["O", 0.5226, 0.0303, 0.9008], ["Hf", 0.6057, 0.8714, 0.8923], ["O", 0.4684, 0.4965, 0.7508], ["O", 0.6049, 0.6944, 0.867], ["Hf", 0.6433, 0.1478, 0.9162], ["O", 0.7444, 0.0973, 0.5944], ["Ca", 0.0812, 0.7904, 0.5362], ["O", 0.1218, 0.9951, 0.4992], ["O", 0.8526, 0.3427, 0.88], ["O", 0.8671, 0.4855, 0.6876], ["O", 0.2526, 0.4922, 0.9411], ["Ca", 0.3356, 0.647, 0.7402], ["O", 0.672, 0.071, 0.4976], ["O", 0.9487, 0.1255, 0.7898], ["O", 0.2527, 0.1652, 0.8356], ["O", 0.9017, 0.927, 0.4894], ["O", 0.941, 0.4628, 0.5176], ["O", 0.5768, 0.439, 0.8378], ["O", 0.2676, 0.3691, 0.6162], ["O", 0.6138, 0.2828, 0.6618], ["O", 0.7085, 0.4924, 0.9383], ["Hf", 0.232, 0.9258, 0.6266], ["O", 0.7706, 0.6169, 0.7532], ["O", 0.379, 0.3792, 0.6871], ["O", 0.4515, 0.094, 0.8223], ["O", 0.2788, 0.0194, 0.9208], ["Hf", 0.453, 0.015, 0.7015], ["O", 0.0525, 0.6722, 0.95], ["O", 0.306, 0.4114, 0.8602], ["Hf", 0.872, 0.192, 0.8435], ["Hf", 0.4244, 0.4466, 0.8113], ["O", 0.0063, 0.678, 0.717], ["O", 0.5715, 0.554, 0.5137], ["Hf", 0.2127, 0.9129, 0.7317], ["O", 0.5546, 0.2307, 0.5753], ["O", 0.432, 0.8453, 0.8537], ["Hf", 0.0648, 0.6651, 0.7809], ["Hf", 0.9672, 0.2911, 0.5357], ["O", 0.7785, 0.8354, 0.8889], ["O", 0.496, 0.25, 0.8987], ["Hf", 0.9877, 0.3725, 0.6598], ["Hf", 0.8282, 0.4301, 0.7509], ["O", 0.6093, 0.1966, 0.9739], ["Hf", 0.8863, 0.5368, 0.5772], ["O", 0.8059, 0.5661, 0.8499]]}, "definitions": "The barrier for holes is the channel's valence edge less the insulator's, and that for electrons is the insulator's conduction edge less the channel's. By our own rule, the glass's valence edge passes over one filled level for every 20 anions, which in oxides usually puts it 0.2 to 0.7 eV under the highest, and with nitrogen can put it further. Its conduction edge passes over up to as many empty levels that are spread over fewer than ten atoms.", "run_times": ["r²SCAN and HSE06 on the channel's crystal in our DFT code (8 atoms): 322 s on 16 vCPUs (Intel Xeon).", "melt, quench and vibrations of the glass with PET-MAD, 6 runs (99 atoms): 1,165 to 2,119 s each on 4 vCPUs (AMD EPYC, Intel Xeon).", "r²SCAN relaxation of the glass in our DFT code, 6 runs (99 atoms): 106 to 568 s each on 16 vCPUs (AMD EPYC, Intel Xeon).", "levels of the glass in our DFT code, once with HSE06 and twice with dielectric-dependent PBE0, 6 runs (99 atoms): 459 to 1,024 s each on 16 vCPUs (AMD EPYC, Intel Xeon).", "melt and quench of the insulator on the channel with PET-MAD, 10 runs (239 atoms): 712 to 2,001 s each on 16 vCPUs (AMD EPYC, Intel Xeon).", "r²SCAN relaxation of the stack in our DFT code, 10 runs (239 atoms): 328 to 1,523 s each on 16 vCPUs (AMD EPYC, Intel Xeon)."]}